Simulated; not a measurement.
{"formula": "Ba4BiAsO", "space_group": "I4mm", "property": "Seebeck coefficient against doping and temperature", "of": {"carriers": "holes"}, "method": {"name": "Boltzmann equation at a constant relaxation time, on HSE06's bands with spin–orbit coupling, as our own script fitted them to its levels and r²SCAN's", "program": "The DFT code and BoltzTraP2 26.3.1", "known_error": "In our tests on 16 doped crystals with gaps under 1 eV in r²SCAN, it missed 66 measured coefficients by 20 μV/K in the median, and nine in ten by under 70. Our checks add no k-points between the lines that a note describes, so a value can occasionally be off by several times what they show, above all where many bands cross near an edge, as in a supercell."}, "notes": ["Each mass is that of one parabolic band with as many holes and the same conductivity or Seebeck coefficient. Those are of the holes alone, and count the undoped crystal's own among them.", "The values without an axis are for grains of all orientations side by side.", "While one sign of carrier conducts, the coefficient depends on how the relaxation time changes with energy, and not on its length. The second set of values has scattering in proportion to the density of states, which in doped crystals missed measurements by more, nearly always falling short, and sometimes had the wrong sign.", "The highest power factor is sought among the dopings of 10¹⁷ to 10²¹ per cm³ that give the coefficient the carriers' own sign, and leave the Fermi level within 0.5 eV of the gap.", "Doping only moves the Fermi level in the static crystal's bands, which is crude at 10²¹ per cm³. Phonon drag and polarons are left out, and whether the crystal can be so doped or so heated isn't calculated.", "The remaining notes are on the crystal's structure and ground state.", "The ground state's two gaps alone don't show whether spin–orbit coupling has inverted the bands.", "Without spin–orbit coupling, the gap in r²SCAN+rVV10 of a compound of Pb, Bi or Po can be far wider than the real one, as it is in PbTe and Bi₂Te₃.", "With spin–orbit coupling a gap in r²SCAN+rVV10 is usually too narrow, unless the bands are inverted, so it needn't be nearer the real one than the gap without."], "caution": "Some of these results are doubtful; see the notes after them.", "structure": {"cell": {"a": 5.169, "c": 18.385}, "sites": [["Ba", "2a", 0, 0, 0], ["Ba", "2a", 0, 0, 0.3566], ["Ba", "4b", 0, 0.5, 0.1608], ["Bi", "2a", 0, 0, 0.8048], ["As", "2a", 0, 0, 0.5341], ["O", "2a", 0, 0, 0.1395]], "relaxed_in": "r²SCAN+rVV10", "starting_structure": "a calculated one, made by putting other elements into a structure from the Materials Project or the Crystallography Open Database and relaxing it with the learned potential PET-OMat"}, "values": {"net_doping_per_cm3": [1e+18, 1e+19, 1e+20, 1e+21], "seebeck_coefficient_microvolt_per_K": {"300 K": [357, 175, 58, 16], "600 K": [459, 267, 107, 39], "900 K": [376, 326, 152, 61]}, "seebeck_coefficient_with_scattering_by_density_of_states_microvolt_per_K": {"300 K": [296, 116, 15, -29], "600 K": [387, 195, 43, -38], "900 K": [279, 248, 77, -36]}, "seebeck_coefficient_by_axis_microvolt_per_K": {"a": {"300 K": [357, 175, 59, 12], "600 K": [461, 269, 109, 35], "900 K": [383, 327, 153, 58]}, "c": {"300 K": [347, 162, 18, null], "600 K": [427, 233, 64, null], "900 K": [221, 292, 132, 137]}}, "conductivity_over_relaxation_time_1e18_per_ohm_m_s": {"300 K": [0.1, 0.97, 6.8, 22], "600 K": [0.082, 0.79, 6.0, 22], "900 K": [0.081, 0.62, 5.1, 21]}, "conductivity_over_relaxation_time_by_axis_1e18_per_ohm_m_s": {"a": {"300 K": [0.15, 1.4, 9.9, 32], "600 K": [0.12, 1.1, 8.7, 32], "900 K": [0.12, 0.9, 7.4, 30]}, "c": {"300 K": [0.017, 0.15, 0.71, null], "600 K": [0.011, 0.11, 0.58, null], "900 K": [0.011, 0.072, 0.48, 2.8]}}, "undoped_seebeck_coefficient_microvolt_per_K": {"300 K": -13, "600 K": -26, "900 K": -36}, "undoped_seebeck_coefficient_with_scattering_by_density_of_states_microvolt_per_K": {"300 K": -164, "600 K": -128, "900 K": -107}, "undoped_seebeck_coefficient_by_axis_microvolt_per_K": {"a": {"300 K": 16, "600 K": -5, "900 K": -21}, "c": {"300 K": -383, "600 K": -304, "900 K": -251}}, "undoped_conductivity_over_relaxation_time_1e18_per_ohm_m_s": {"300 K": 1.3e-06, "600 K": 0.0031, "900 K": 0.052}, "undoped_conductivity_over_relaxation_time_by_axis_1e18_per_ohm_m_s": {"a": {"300 K": 1.8e-06, "600 K": 0.0043, "900 K": 0.073}, "c": {"300 K": 2.8e-07, "600 K": 0.00066, "900 K": 0.01}}, "undoped_carriers_of_each_sign_per_cm3": {"300 K": 6000000000000.0, "600 K": 1.8e+16, "900 K": 3.8e+17}, "fermi_level_below_the_valence_band_top_eV": {"300 K": [-0.04, 0.03, 0.17, 0.5], "600 K": [-0.15, -0.02, 0.15, 0.48], "900 K": [-0.28, -0.1, 0.11, 0.45]}, "conductivity_mass_in_electron_masses": {"300 K": [0.27, 0.29, 0.41, 1.3], "600 K": [0.34, 0.36, 0.47, 1.3], "900 K": [0.44, 0.45, 0.56, 1.3]}, "seebeck_mass_in_electron_masses": {"300 K": [0.34, 0.36, 0.42, 0.52], "600 K": [0.38, 0.39, 0.42, 0.65], "900 K": [0.42, 0.42, 0.45, 0.69]}, "highest_power_factor_over_relaxation_time_1e10_W_per_m_K2_s": {"300 K": 3.1, "600 K": 7.7, "900 K": 12}, "doping_at_that_power_factor_per_cm3": {"300 K": 2e+19, "600 K": 5e+19, "900 K": 9e+19}, "seebeck_coefficient_at_that_power_factor_microvolt_per_K": {"300 K": 130, "600 K": 152, "900 K": 163}, "gap_of_these_bands_eV": 0.7}, "ground_state": {"method": "r²SCAN+rVV10", "program": "dft", "energy_above_hull_meV_per_atom": 0, "magnetic_order": "none"}, "notes_on_the_results": {"notes": ["The bands are r²SCAN's, corrected by a fit to HSE06's own levels at 58 k-points. Near the edges the fit misses a point that is left out of it by about 11 meV, on average.", "The bands have a gap of 0.70 eV, against a gap of 0.54 eV in r²SCAN with spin–orbit coupling.", "Within 0.3 eV of their top, the valence bands have maxima at the zone-boundary point k = (0, 0, 1) (one valley). Here k is in the reciprocal axes of the conventional cell. Valleys with a barrier of under 15 meV between them count as one. Where two bands cross, the interpolation can make the crossing look like a valley.", "The sums count the calculated bands' states within 1.2 eV of the band edges, with BoltzTraP2's limit on the Fermi function's argument (fd._FD_XMAX) set to 60. For the second set, our script finds the mean squared velocity at each energy in bins of 0.005 meV, on up to eight randomly shifted k-meshes.", "BoltzTraP2 interpolated the bands from 152 k-points that symmetry leaves distinct, and misses further points near the edges by about 1 meV. The crystal's lattice planes lie up to 9.2 Å apart, so each k-point near a band edge was put on a line of 12 across the zone, at right angles to those planes. As a check, the sums were repeated with lines of half as many, and with a Fourier series that is smoother from one line to the next, each time with other random shifts. That changes the given tables of Seebeck coefficients and conductivities by 5% or less, with a coefficient's size taken as at least 86 μV/K and at most 500. Any that it changes by over 5%, or doesn't give, is null, as is an axis's coefficient wherever its conductivity is. So is any mass or power factor that rests on one, or itself changes by over 10%, or whose best doping isn't settled.", "The undoped crystal's own electrons and holes change the coefficient by 10 μV/K or more up to 10¹⁸ per cm³ at 900 K, and the second set's often at heavier doping and lower temperature too. Those values hang on the gap, and on giving electrons and holes the same relaxation time.", "The undoped values hang on the gap, and the coefficient above all on the assumption that electrons and holes have the same relaxation time. At 300 and 600 K they hold only for a perfect crystal, since a real one's defects can outnumber so few carriers."]}, "run_times": {"this_property": ["r²SCAN single point, 2 runs (7 atoms): 7 s (75 k-points) and 9 s (147 k-points) on 4 vCPUs (Intel Xeon 6975P-C).", "r²SCAN single point with band energies, 2 runs (7 atoms, 100 k-points): 9 s (bands at 3 k-points) and 23 s (bands at 61 k-points) on 4 vCPUs (Intel Xeon 6975P-C).", "r²SCAN+SOC single point with band energies, 4 runs (7 atoms, 72 k-points): from 15 s (bands at 20 k-points) to 92 s (bands at 80 k-points) on 16 vCPUs (Intel Xeon), summing to 2.4 min.", "r²SCAN+SOC single point with band energies, 3 runs (7 atoms, 72 k-points): from 17 s (bands at 6 k-points) to 41 s (bands at 4 k-points) on 4 vCPUs, summing to 91 s.", "Gaussian-process model of a hybrid's correction to the bands, 4 runs: 1 to 3 s each on 4 vCPUs (Intel Xeon), summing to 6 s.", "HSE06+SOC single point with band energies, 3 runs (7 atoms, 25 k-points, light settings): from 2.6 min (bands at 16 k-points) to 6.1 min (bands at 20 k-points) on 16 vCPUs, summing to 13 min.", "BoltzTraP2, band interpolation and Boltzmann transport, 3 runs (7 atoms, 18 bands): from 24 s (152 irreducible k-points) to 32 s (113 irreducible k-points) on 4 vCPUs (Intel Xeon), summing to 83 s.", "BoltzTraP2, band interpolation and search for valleys (7 atoms, 18 bands, 78 irreducible k-points): 5 s on 4 vCPUs (Intel Xeon).", "Together these used 4.4 vCPU-hours."]}}